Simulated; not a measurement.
{"series": "Core levels after adsorption of GaEt3 on the bare (100) faces of group IV", "what_changes": "the crystal", "about": "These values are gathered from the members' own records, and the series may have further members that aren't given here. A pair of members is compared in the methods that have both. The methods disagree on it if two put it in opposite orders, each by more than any stated margin, and it's otherwise too close to tell if one is within that margin. Signs are counted likewise. A percentage is null where the mean size is within the margin. Agreement between methods doesn't show that they're right.", "quantities": [{"quantity": "Ga 2p3/2 binding energy from the clean face's vacuum level, in eV", "methods_and_checks": ["Plane-wave PAW DFT in VASP 6.6.1, as the difference of total energies with and without a core hole, corrected on a surface for the hole's periodic images. Each functional takes the same structure, which r²SCAN+rVV10 in our DFT code relaxed, mostly from a learned potential's proposal. Each element's binding energies are tied to one measured line, so the functionals' agreement on their size shows little, and it's their changes between members that test them. The runs have a frozen core, and on our test molecules r²SCAN's 2p shifts of Al, Si, P and S were on average 6 to 7% larger than all-electron PySCF's, by up to 0.6 eV, and some metals' were off by as large a share or more. A small shift whose initial- and final-state parts nearly cancel can be off by a larger one. A member with unlike atoms of an element gives the sort that its note names. Unless the quantity names an element, that atom can be of another element from one member to the next, as the one that binds comes first. Outside metals each face has its own zero, its vacuum level, so a change of binding energy between faces includes that of their potentials, and spectra wouldn't show it as it stands. Members can differ in their site and coverage, and their own records have the known errors."], "members": [{"member": "bare Si(100), with buckled dimers (p(2×2))", "note": "2p3/2 of Ga in GaEt3, bonded to 3 C, and to Si of the surface; its sort is unchecked against measurements", "r²SCAN": 1120.44, "HSE06": 1120.36, "PBEsol": 1120.36}, {"member": "bare Ge(100), with buckled dimers (p(2×2))", "note": "2p3/2 of Ga in GaEt3, bonded to 3 C, and to Ge of the surface; its sort is unchecked against measurements", "r²SCAN": 1120.26, "HSE06": 1120.18, "PBEsol": 1120.17}], "agreement": {"margin": 0.1, "all methods": {"on_each_member's_sign": {"agree": 2, "disagree": 0}, "on_each_pair's_order": {"agree": 1, "disagree": 0}}, "HSE06 against r²SCAN": {"on_each_member's_sign": {"agree": 2, "disagree": 0}, "on_each_pair's_order": {"agree": 1, "disagree": 0}, "mean_difference": -0.08, "mean_absolute_difference_as_percent_of_the_mean_size": 0.0, "mean_absolute_difference_in_changes_between_members_as_percent_of_their_mean_size": 0.0}, "PBEsol against r²SCAN": {"on_each_member's_sign": {"agree": 2, "disagree": 0}, "on_each_pair's_order": {"agree": 1, "disagree": 0}, "mean_difference": -0.085, "mean_absolute_difference_as_percent_of_the_mean_size": 0.0, "mean_absolute_difference_in_changes_between_members_as_percent_of_their_mean_size": 5.6}}}, {"quantity": "shift from free GaEt3's Ga bonded to 3 C, in eV", "methods_and_checks": ["Plane-wave PAW DFT in VASP 6.6.1, as the difference of total energies with and without a core hole, corrected on a surface for the hole's periodic images. Each functional takes the same structure, which r²SCAN+rVV10 in our DFT code relaxed, mostly from a learned potential's proposal. Each element's binding energies are tied to one measured line, so the functionals' agreement on their size shows little, and it's their changes between members that test them. The runs have a frozen core, and on our test molecules r²SCAN's 2p shifts of Al, Si, P and S were on average 6 to 7% larger than all-electron PySCF's, by up to 0.6 eV, and some metals' were off by as large a share or more. A small shift whose initial- and final-state parts nearly cancel can be off by a larger one. A member with unlike atoms of an element gives the sort that its note names. Unless the quantity names an element, that atom can be of another element from one member to the next, as the one that binds comes first. Outside metals each face has its own zero, its vacuum level, so a change of binding energy between faces includes that of their potentials, and spectra wouldn't show it as it stands. Members can differ in their site and coverage, and their own records have the known errors."], "members": [{"member": "bare Si(100), with buckled dimers (p(2×2))", "note": "2p3/2 of Ga in GaEt3, bonded to 3 C, and to Si of the surface; counted from free GaEt3's Ga bonded to 3 C; its sort is unchecked against measurements", "r²SCAN": -2.32, "HSE06": -2.41, "PBEsol": -2.3}, {"member": "bare Ge(100), with buckled dimers (p(2×2))", "note": "2p3/2 of Ga in GaEt3, bonded to 3 C, and to Ge of the surface; counted from free GaEt3's Ga bonded to 3 C; its sort is unchecked against measurements", "r²SCAN": -2.51, "HSE06": -2.59, "PBEsol": -2.49}], "agreement": {"margin": 0.1, "all methods": {"on_each_member's_sign": {"agree": 2, "disagree": 0}, "on_each_pair's_order": {"agree": 1, "disagree": 0}}, "HSE06 against r²SCAN": {"on_each_member's_sign": {"agree": 2, "disagree": 0}, "on_each_pair's_order": {"agree": 1, "disagree": 0}, "mean_difference": -0.085, "mean_absolute_difference_as_percent_of_the_mean_size": 3.5, "mean_absolute_difference_in_changes_between_members_as_percent_of_their_mean_size": 5.3}, "PBEsol against r²SCAN": {"on_each_member's_sign": {"agree": 2, "disagree": 0}, "on_each_pair's_order": {"agree": 1, "disagree": 0}, "mean_difference": 0.02, "mean_absolute_difference_as_percent_of_the_mean_size": 0.8, "mean_absolute_difference_in_changes_between_members_as_percent_of_their_mean_size": 0.0}}}, {"quantity": "C 1s binding energy from the clean face's vacuum level, in eV", "methods_and_checks": ["Plane-wave PAW DFT in VASP 6.6.1, as the difference of total energies with and without a core hole, corrected on a surface for the hole's periodic images. Each functional takes the same structure, which r²SCAN+rVV10 in our DFT code relaxed, mostly from a learned potential's proposal. Each element's binding energies are tied to one measured line, so the functionals' agreement on their size shows little, and it's their changes between members that test them. The runs have a frozen core, and on our test molecules r²SCAN's 2p shifts of Al, Si, P and S were on average 6 to 7% larger than all-electron PySCF's, by up to 0.6 eV, and some metals' were off by as large a share or more. A small shift whose initial- and final-state parts nearly cancel can be off by a larger one. A member with unlike atoms of an element gives the sort that its note names. Unless the quantity names an element, that atom can be of another element from one member to the next, as the one that binds comes first. Outside metals each face has its own zero, its vacuum level, so a change of binding energy between faces includes that of their potentials, and spectra wouldn't show it as it stands. Members can differ in their site and coverage, and their own records have the known errors."], "members": [{"member": "bare Si(100), with buckled dimers (p(2×2))", "note": "1s of C in GaEt3, bonded to 2 H, C and Ga; the mean of 2 at 288.07 and 1 at 288.11 in r²SCAN; its sort is unchecked against measurements", "r²SCAN": 288.08, "HSE06": 288.05, "PBEsol": 288.18}, {"member": "bare Ge(100), with buckled dimers (p(2×2))", "note": "1s of C in GaEt3, bonded to 2 H, C and Ga; its sort is unchecked against measurements", "r²SCAN": 287.85, "HSE06": 287.81, "PBEsol": 287.95}], "agreement": {"margin": 0.1, "all methods": {"on_each_member's_sign": {"agree": 2, "disagree": 0}, "on_each_pair's_order": {"agree": 1, "disagree": 0}}, "HSE06 against r²SCAN": {"on_each_member's_sign": {"agree": 2, "disagree": 0}, "on_each_pair's_order": {"agree": 1, "disagree": 0}, "mean_difference": -0.035, "mean_absolute_difference_as_percent_of_the_mean_size": 0.0, "mean_absolute_difference_in_changes_between_members_as_percent_of_their_mean_size": 4.3}, "PBEsol against r²SCAN": {"on_each_member's_sign": {"agree": 2, "disagree": 0}, "on_each_pair's_order": {"agree": 1, "disagree": 0}, "mean_difference": 0.1, "mean_absolute_difference_as_percent_of_the_mean_size": 0.0, "mean_absolute_difference_in_changes_between_members_as_percent_of_their_mean_size": 0.0}}}, {"quantity": "shift from free GaEt3's C bonded to 2 H, C and Ga, in eV", "methods_and_checks": ["Plane-wave PAW DFT in VASP 6.6.1, as the difference of total energies with and without a core hole, corrected on a surface for the hole's periodic images. Each functional takes the same structure, which r²SCAN+rVV10 in our DFT code relaxed, mostly from a learned potential's proposal. Each element's binding energies are tied to one measured line, so the functionals' agreement on their size shows little, and it's their changes between members that test them. The runs have a frozen core, and on our test molecules r²SCAN's 2p shifts of Al, Si, P and S were on average 6 to 7% larger than all-electron PySCF's, by up to 0.6 eV, and some metals' were off by as large a share or more. A small shift whose initial- and final-state parts nearly cancel can be off by a larger one. A member with unlike atoms of an element gives the sort that its note names. Unless the quantity names an element, that atom can be of another element from one member to the next, as the one that binds comes first. Outside metals each face has its own zero, its vacuum level, so a change of binding energy between faces includes that of their potentials, and spectra wouldn't show it as it stands. Members can differ in their site and coverage, and their own records have the known errors."], "members": [{"member": "bare Si(100), with buckled dimers (p(2×2))", "note": "1s of C in GaEt3, bonded to 2 H, C and Ga; the mean of 2 at -1.42 and 1 at -1.37 in r²SCAN; counted from free GaEt3's C bonded to 2 H, C and Ga; its sort is unchecked against measurements", "r²SCAN": -1.4, "HSE06": -1.47, "PBEsol": -1.43}, {"member": "bare Ge(100), with buckled dimers (p(2×2))", "note": "1s of C in GaEt3, bonded to 2 H, C and Ga; counted from free GaEt3's C bonded to 2 H, C and Ga; its sort is unchecked against measurements", "r²SCAN": -1.63, "HSE06": -1.7, "PBEsol": -1.66}], "agreement": {"margin": 0.1, "all methods": {"on_each_member's_sign": {"agree": 2, "disagree": 0}, "on_each_pair's_order": {"agree": 1, "disagree": 0}}, "HSE06 against r²SCAN": {"on_each_member's_sign": {"agree": 2, "disagree": 0}, "on_each_pair's_order": {"agree": 1, "disagree": 0}, "mean_difference": -0.07, "mean_absolute_difference_as_percent_of_the_mean_size": 4.6, "mean_absolute_difference_in_changes_between_members_as_percent_of_their_mean_size": 0.0}, "PBEsol against r²SCAN": {"on_each_member's_sign": {"agree": 2, "disagree": 0}, "on_each_pair's_order": {"agree": 1, "disagree": 0}, "mean_difference": -0.03, "mean_absolute_difference_as_percent_of_the_mean_size": 2.0, "mean_absolute_difference_in_changes_between_members_as_percent_of_their_mean_size": 0.0}}}, {"quantity": "shift from free GaEt3's C bonded to 3 H and C, in eV", "methods_and_checks": ["Plane-wave PAW DFT in VASP 6.6.1, as the difference of total energies with and without a core hole, corrected on a surface for the hole's periodic images. Each functional takes the same structure, which r²SCAN+rVV10 in our DFT code relaxed, mostly from a learned potential's proposal. Each element's binding energies are tied to one measured line, so the functionals' agreement on their size shows little, and it's their changes between members that test them. The runs have a frozen core, and on our test molecules r²SCAN's 2p shifts of Al, Si, P and S were on average 6 to 7% larger than all-electron PySCF's, by up to 0.6 eV, and some metals' were off by as large a share or more. A small shift whose initial- and final-state parts nearly cancel can be off by a larger one. A member with unlike atoms of an element gives the sort that its note names. Unless the quantity names an element, that atom can be of another element from one member to the next, as the one that binds comes first. Outside metals each face has its own zero, its vacuum level, so a change of binding energy between faces includes that of their potentials, and spectra wouldn't show it as it stands. Members can differ in their site and coverage, and their own records have the known errors."], "members": [{"member": "bare Si(100), with buckled dimers (p(2×2))", "note": "1s of C in GaEt3, bonded to 3 H and C; the mean of 2 at -1.38 and 1 at -1.04 in r²SCAN; counted from free GaEt3's C bonded to 3 H and C; its sort is unchecked against measurements", "r²SCAN": -1.27, "HSE06": -1.3, "PBEsol": -1.34}, {"member": "bare Ge(100), with buckled dimers (p(2×2))", "note": "1s of C in GaEt3, bonded to 3 H and C; the mean of 1 at -1.43 and 2 at -1.42 in r²SCAN; counted from free GaEt3's C bonded to 3 H and C; its sort is unchecked against measurements", "r²SCAN": -1.42, "HSE06": -1.46, "PBEsol": -1.47}], "agreement": {"margin": 0.1, "all methods": {"on_each_member's_sign": {"agree": 2, "disagree": 0}, "on_each_pair's_order": {"agree": 1, "disagree": 0}}, "HSE06 against r²SCAN": {"on_each_member's_sign": {"agree": 2, "disagree": 0}, "on_each_pair's_order": {"agree": 1, "disagree": 0}, "mean_difference": -0.035, "mean_absolute_difference_as_percent_of_the_mean_size": 2.6, "mean_absolute_difference_in_changes_between_members_as_percent_of_their_mean_size": 6.7}, "PBEsol against r²SCAN": {"on_each_member's_sign": {"agree": 2, "disagree": 0}, "on_each_pair's_order": {"agree": 1, "disagree": 0}, "mean_difference": -0.06, "mean_absolute_difference_as_percent_of_the_mean_size": 4.5, "mean_absolute_difference_in_changes_between_members_as_percent_of_their_mean_size": 13.3}}}, {"quantity": "shift from the substrate's own line, of a surface atom that the species has changed, in eV", "methods_and_checks": ["Plane-wave PAW DFT in VASP 6.6.1, as the difference of total energies with and without a core hole, corrected on a surface for the hole's periodic images. Each functional takes the same structure, which r²SCAN+rVV10 in our DFT code relaxed, mostly from a learned potential's proposal. Each element's binding energies are tied to one measured line, so the functionals' agreement on their size shows little, and it's their changes between members that test them. The runs have a frozen core, and on our test molecules r²SCAN's 2p shifts of Al, Si, P and S were on average 6 to 7% larger than all-electron PySCF's, by up to 0.6 eV, and some metals' were off by as large a share or more. A small shift whose initial- and final-state parts nearly cancel can be off by a larger one. A member with unlike atoms of an element gives the sort that its note names. Unless the quantity names an element, that atom can be of another element from one member to the next, as the one that binds comes first. Outside metals each face has its own zero, its vacuum level, so a change of binding energy between faces includes that of their potentials, and spectra wouldn't show it as it stands. Members can differ in their site and coverage, and their own records have the known errors."], "members": [{"member": "bare Si(100), with buckled dimers (p(2×2))", "note": "2p3/2 of surface Si bonded to 3 Si, and to Ga of the species; its sort is unchecked against measurements", "r²SCAN": -0.37, "HSE06": -0.36, "PBEsol": -0.31}, {"member": "bare Ge(100), with buckled dimers (p(2×2))", "note": "3d5/2 of surface Ge bonded to 3 Ge, and to Ga of the species; its sort is unchecked against measurements", "r²SCAN": -0.41, "HSE06": -0.37, "PBEsol": -0.37}], "agreement": {"margin": 0.1, "all methods": {"on_each_member's_sign": {"agree": 2, "disagree": 0}, "on_each_pair's_order": {"agree": 0, "disagree": 0, "too_close_to_tell": 1}}, "HSE06 against r²SCAN": {"on_each_member's_sign": {"agree": 2, "disagree": 0}, "on_each_pair's_order": {"agree": 0, "disagree": 0, "too_close_to_tell": 1}, "mean_difference": 0.025, "mean_absolute_difference_as_percent_of_the_mean_size": 6.4, "mean_absolute_difference_in_changes_between_members_as_percent_of_their_mean_size": null}, "PBEsol against r²SCAN": {"on_each_member's_sign": {"agree": 2, "disagree": 0}, "on_each_pair's_order": {"agree": 0, "disagree": 0, "too_close_to_tell": 1}, "mean_difference": 0.05, "mean_absolute_difference_as_percent_of_the_mean_size": 12.8, "mean_absolute_difference_in_changes_between_members_as_percent_of_their_mean_size": null}}}]}